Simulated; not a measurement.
{"formula": "Rb2MnS3", "space_group": "Cmce", "property": "effective masses", "method": {"name": "r²SCAN+rVV10 without spin–orbit coupling or phonons, as the bare bands' conductivity masses, averaged over each edge's carriers at 300 K", "program": "The DFT code and BoltzTraP2 26.3.1", "known_error": "We have no test on magnets, whose masses depend strongly on the functional."}, "notes": ["A carrier's mass is the harmonic mean over directions.", "The distance to the next band is the least at one k-point, among the states within 0.1 eV of the edge.", "A density-of-states mass is that of one band with both spins which would hold as many carriers.", "The moments are held in their order, which a real crystal may have lost at 300 K. Another order, even of nearly the same energy, can halve or double a heavy mass.", "Coordinates of k are in the reciprocal axes of the conventional cell.", "The remaining notes are on the crystal's structure and ground state.", "r²SCAN+rVV10 can choose the wrong magnetic order, or give one to a crystal that really has none."], "caution": "Some of these results are doubtful; see the notes after them.", "values": {"electron_mass_mₑ": 0.77, "electron_masses_by_direction_mₑ": {"along a": 0.49, "along c": 1.1, "along b": 1.1}, "electron_density_of_states_mass_mₑ": 0.48, "effective_density_of_conduction_states_at_300_K_per_cm3": 8.5e+18, "conduction_bottom_at": "zone-boundary point k = (0, 1, 0)", "distance_to_the_next_conduction_band_of_its_spin_eV": 0.09, "distance_to_the_conduction_bottom_of_the_other_spin_eV": 1.08, "hole_mass_mₑ": 2.4, "hole_masses_by_direction_mₑ": {"along a": 1.3, "along c": 3.0, "along b": 6.1}, "hole_density_of_states_mass_mₑ": 2.5, "effective_density_of_valence_states_at_300_K_per_cm3": 9.9e+19, "valence_top_at": "Γ", "distance_to_the_next_valence_band_of_its_spin_eV": 0.0, "distance_to_the_valence_top_of_the_other_spin_eV": 0.49}, "structure": {"cell": {"a": 6.869, "b": 13.058, "c": 15.683}, "sites": [["Rb", "8f", 0, 0.0695, 0.1531], ["Rb", "8f", 0, 0.1401, 0.5718], ["Mn", "8f", 0, 0.2571, 0.3341], ["S", "8e", 0.25, 0.2966, 0.25], ["S", "8f", 0, 0.0981, 0.3625], ["S", "8f", 0, 0.1535, 0.9473]], "relaxed_in": "r²SCAN+rVV10", "starting_structure": "a calculated one from the Alexandria database"}, "ground_state": {"method": "r²SCAN+rVV10", "program": "dft", "energy_above_hull_meV_per_atom": 78, "magnetic_order": "ferromagnetic"}, "notes_on_the_results": {"notes": ["HSE06 puts the valence top near k = (0.31, 1, 0), so the holes' masses may differ from these.", "The gap of these bands, 0.19 eV, is well under HSE06's, 0.74, but HSE06 can overstate the gaps of such compounds, so either may be the nearer.", "The real crystal may be a metal, without these band edges.", "The remaining notes are on the crystal's structure and ground state.", "Calculated moments can open a gap as narrow as this crystal's in one that is really a metal, as r²SCAN's do in TaSe₂, though a real gap may also be wider."]}, "run_times": {"this_property": ["r²SCAN+rVV10 single point with band energies, 6 runs (24 atoms, 81 k-points, spin-polarised): from 37 s (bands at 68 k-points) to 2.8 min (bands at 320 k-points) on 16 vCPUs, summing to 8.9 min.", "BoltzTraP2, band interpolation and Boltzmann transport (24 atoms, 11 bands, 448 irreducible k-points): 11 s on 4 vCPUs (AMD EPYC).", "Together these used 2.4 vCPU-hours."]}}